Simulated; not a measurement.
{"series": "The hops that limit the travel of guests with a vacancy of In in zinc-blende InP, at the charge -2", "what_changes": "the guest", "about": "These values are gathered from the members' own records, and the series may have further members that aren't given here. A pair of members is compared in the methods that have both. The methods disagree on it if two put it in opposite orders, each by more than any stated margin, and it's otherwise too close to tell if one is within that margin. Signs are counted likewise. A percentage is null where the mean size is within the margin. Agreement between methods doesn't show that they're right.", "quantities": [{"quantity": "the migration volume, in Å³", "methods_and_checks": ["Plane-wave PAW DFT, from supercells' stresses, with each method on its own lattice. This kind missed its check against measurements. The main methods missed five measured migration volumes, all small, by 93% of their mean size on average. Only one was in a host with a gap, germanium, where r²SCAN has the right sign but over twice the size. No saddle's anisotropy was checked. A migration volume can depend on the supercell's size, mostly in oxides and Ge. In r²SCAN a larger supercell changed 13 of 77 migration volumes by over 10% and 0.5 Å³, with a median of 19% among those. Ten of them were among the 32 in oxides, and two among the five in Ge."], "members": [{"member": "Ge on a site of In paired with a vacancy of In", "note": "The atom that moves most is Ge.", "r²SCAN": 0.2, "HSE06": -1.3, "DD-r²SCAN": -0.7}, {"member": "Hf on a site of In paired with a vacancy of In", "note": "The atom that moves most is In.", "r²SCAN": 1.5, "HSE06": 0.7, "PBEsol": 3.3}, {"member": "Si on a site of In paired with a vacancy of In", "note": "The atom that moves most is Si.", "r²SCAN": -2.8, "HSE06": -4.2, "PBEsol": -3.1}, {"member": "Sn on a site of In paired with a vacancy of In", "note": "The atom that moves most is Sn.", "r²SCAN": 2.2, "HSE06": 0.7, "PBEsol": 4.1}, {"member": "Ti on a site of In paired with a vacancy of In", "note": "The atom that moves most is In.", "r²SCAN": 1.4, "HSE06": 0.4, "PBEsol": 3.0}, {"member": "Zr on a site of In paired with a vacancy of In", "note": "The atom that moves most is In.", "r²SCAN": 1.1, "HSE06": 0.3, "PBEsol": 2.8}], "agreement": {"margin": 0.7, "all methods": {"on_each_member's_sign": {"agree": 1, "disagree": 0, "too_close_to_tell": 5}, "on_each_pair's_order": {"agree": 9, "disagree": 0, "too_close_to_tell": 6}}, "HSE06 against r²SCAN": {"on_each_member's_sign": {"agree": 1, "disagree": 0, "too_close_to_tell": 5}, "on_each_pair's_order": {"agree": 9, "disagree": 0, "too_close_to_tell": 6}, "mean_difference": -1.17, "mean_absolute_difference_as_percent_of_the_mean_size": 76.1, "mean_absolute_difference_in_changes_between_members_as_percent_of_their_mean_size": 20.5}, "PBEsol against r²SCAN": {"on_each_member's_sign": {"agree": 5, "disagree": 0}, "on_each_pair's_order": {"agree": 6, "disagree": 0, "too_close_to_tell": 4}, "mean_difference": 1.34, "mean_absolute_difference_as_percent_of_the_mean_size": 81.1, "mean_absolute_difference_in_changes_between_members_as_percent_of_their_mean_size": 44.2}}}]}